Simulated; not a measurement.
{"formula": "CsInTe2", "space_group": "C2/c", "property": "relaxed structure and ground state", "method": {"name": "MS2", "program": "VASP 6.6.1", "in_general": "The crystal is relaxed with density functional theory in VASP, a plane-wave PAW code, using MS2, a meta-GGA functional, with spin. DFT starts from a learned potential's guess (PET-MAD or PET-OMat) where that lies near the starting structure, and from the starting structure too where the guess goes far. A few collinear magnetic orders are tried wherever a moment survives, and the relaxation keeps the starting symmetry unless such an order lowers it. All this is at 0 K, for perfectly ordered crystals, without zero-point energy, spin–orbit coupling, a Hubbard U or long-range dispersion forces. VASP gives the energies, forces and stresses, and our own optimiser moves the atoms and the cell, with the stress corrected for the finite cutoff. In our tests, runs on one structure settled in states up to 0.17 eV per atom apart, and volumes were up to 8% too small.", "caveats": ["Spin–orbit coupling, which is left out, may narrow this gap. In our tests on 257 tellurides, pooled over methods from PBE and r²SCAN to hybrids and G₀W₀, it took 0.2 eV off the gap in the median, and up to 0.6."]}, "structure": {"cell": {"a": 12.497, "b": 12.5, "c": 18.294, "beta": 99.75}, "sites": [["Cs", "8f", 0.0355, 0.1864, 0.3977], ["Cs", "8f", 0.2162, 0.4364, 0.1123], ["In", "8f", 0.1035, 0.1881, 0.6662], ["In", "8f", 0.1454, 0.4372, 0.8321], ["Te", "4e", 0, 0.4216, 0.25], ["Te", "4e", 0, 0.9521, 0.25], ["Te", "8f", 0.0458, 0.3131, 0.9284], ["Te", "8f", 0.2054, 0.0611, 0.5713], ["Te", "8f", 0.2348, 0.1873, 0.2511]], "relaxed_in": "MS2", "starting_structure": "a measured one from the Crystallography Open Database", "before_relaxation": {"space_group": "C2/c", "cell": {"a": 12.355, "b": 12.362, "c": 18.105, "beta": 99.89}, "sites": [["Cs", "8f", 0.0361, 0.1874, 0.3966], ["Cs", "8f", 0.2154, 0.4372, 0.1108], ["In", "8f", 0.1031, 0.1877, 0.6654], ["In", "8f", 0.1458, 0.4369, 0.8336], ["Te", "4e", 0, 0.4222, 0.25], ["Te", "4e", 0, 0.9527, 0.25], ["Te", "8f", 0.0461, 0.3127, 0.9304], ["Te", "8f", 0.2049, 0.0614, 0.5698], ["Te", "8f", 0.235, 0.1878, 0.2507]]}}, "values": {"volume_Å3_per_atom": 44.01, "density_g_per_cm3": 4.74, "formation_energy_eV_per_atom": -0.788, "band_gap_eV": 1.84, "least_direct_gap_eV": 1.86, "magnetic_order": "none"}, "measured": ["Measured at an unlisted temperature: a = 12.355 Å, b = 12.362 Å, c = 18.105 Å and β = 99.89° (Lin et al., Inorganic Chemistry, 2013; COD 4336326). The relaxed volume is 3.4% larger. In the measured cell, the relaxed fractional coordinates put every atom within 0.04 Å of its measured place."], "notes_on_the_results": {"notes": ["Relaxed CsInTe₂: space group C2/c, 32 atoms in the primitive cell, 44.01 Å³ per atom, 4.74 g/cm³", "Neighbours: Cs1 has 8 Te at 3.84 to 4.49 Å and 2 Cs at 4.41 and 4.43 Å. Cs2 has 8 Te at 3.97 to 4.50 Å and 2 Cs at 4.41 and 4.43 Å. In1 and In2 have 4 Te at 2.78 to 2.81 Å [InTe₄ tetrahedron, angles 103 to 115°]. Te1, Te2 and Te5 have 2 In at 2.78 to 2.79 Å (101 to 102° apart) and 4 Cs at 3.96 to 4.00 Å. Te3 has 2 In at 2.79 and 2.80 Å (104° apart) and 4 Cs (2 at 3.84 to 3.98 and 2 at 4.46 to 4.50 Å). Te4 has 2 In at 2.81 Å (104° apart) and 4 Cs at 3.84 to 4.49 Å.", "Formation energy: −0.788 eV per atom, from bcc Cs (space group Im-3m), tetragonal In (space group I4/mmm) and trigonal Te (space group P3_121).", "Magnetism: no moments survive from a start with parallel spins.", "Band gap (MS2): 1.84 eV, indirect, from the zone-boundary point k = (0.5, 0.5, 0) to Γ. The least direct gap is 1.86 eV, at Γ. Spin–orbit coupling, which is left out, may narrow this gap. In our tests on 257 tellurides, pooled over methods from PBE and r²SCAN to hybrids and G₀W₀, it took 0.2 eV off the gap in the median, and up to 0.6. Here k is in the reciprocal axes of the conventional cell."]}, "run_times": {"this_calculation": ["The learned potential PET-MAD, first guess at the structure, which DFT may not use (32 atoms): 13 s on 4 vCPUs (AMD EPYC).", "VASP, MS2 single point (32 atoms, 4 k-points, spin-polarised, light settings): 7.7 min on 16 vCPUs (AMD EPYC).", "The learned potential PET-OMat, finite-difference Hessian to precondition DFT's relaxation, 2 runs (32 atoms): 11 to 15 s each on 4 vCPUs (Intel Xeon).", "VASP, MS2 relaxation (32 atoms, 4 k-points, 6 steps): 48 min on 16 vCPUs (AMD EPYC).", "VASP, MS2 relaxation (32 atoms, 18 k-points, 3 steps): 22 min on 32 vCPUs (Intel Xeon).", "VASP, MS2 single point with band energies (32 atoms, 9 k-points, bands at 69 k-points): 98 min on 16 vCPUs (AMD EPYC).", "Together these used 53 vCPU-hours."]}}